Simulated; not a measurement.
{"formula": "SrF", "space_group": "P4/nmm", "property": "orbital make-up of the electronic states", "method": {"name": "r²SCAN+rVV10, with Löwdin's projections of the states", "program": "our DFT code", "known_error": "In our tests on 61 crystals, our DFT code and VASP agreed within 0.05 eV on a centre and 1 point on a share nine times in ten, but another choice of orbitals often changes a share by 10 to 60% of itself, and typically moves a centre by 0.1 eV, or by 0.3 for an early metal's d and 0.7 for a metal's p."}, "notes": ["Our DFT code projects the states on free atoms' orbitals, made orthogonal by Löwdin's method, and our own script averages over energy, so counts and shares are approximate.", "A shell's centre is the mean energy of the middle 80% of its filled states, over all its element's atoms, and its marks are the means around their 10% and 90% points. Its count includes its share of the bonds, so a formally empty shell has one too.", "What a shell has below the lowest energy that is counted, as in the 2s bands of N, O and F, is left out, so its count can be short.", "Energies are from the Fermi level, and states are counted down to −12 eV. A shell may have gaps between its marks, so its centre is a mean and needn't be a level. Weight in a distant band can pull a mark far out, and the centre too.", "Densities of states are of both spins, and are converged to about 5%, except beside narrow peaks and in dips. Those at the Fermi level are averaged over about 0.1 eV, so beside a steep edge they take in its tail.", "The rest of the states lies in shells that aren't named, such as most elements' outer s, or in no orbital, as between the atoms. Most metals' empty p shells aren't projected on, so their neighbours' counts and shares take in part of that weight.", "The empty d shell of Sr is projected on for the shares, and not for the counts.", "The d shell of Sr is wide enough to take in part of the neighbours' states, so its weight at the Fermi level can be too high.", "The remaining notes are on the crystal's structure and ground state.", "Without a U, r²SCAN+rVV10 can turn an insulating oxide or halide with moments into a metal."], "values": {"filled_shells": {"F 2p": {"electrons_per_atom": 5.8, "centre_eV": -7.91, "lower_mark_eV": -8.4, "upper_mark_eV": -7.4}}, "states_at_the_fermi_level_per_eV_per_atom": 0.21, "mean_states_per_eV_per_atom_in_ranges_from_the_fermi_level": {"−1.5 to 0 eV": 0.24, "−0.3 to 0 eV": 0.15, "0 to 0.3 eV": 0.24, "0 to 1.5 eV": 0.42}, "shares_at_the_fermi_level_percent": {"Sr 4d": 73, "F 2p": 3, "the rest": 24}, "states_at_the_fermi_level_per_eV_per_atom_of_its_element": {"Sr 4d": 0.31, "F 2p": 0.011}}, "structure": {"origin_choice": 2, "cell": {"a": 4.145, "c": 6.172}, "sites": [["Sr", "2c", 0.25, 0.25, 0.2209], ["F", "2a", 0.75, 0.25, 0]], "relaxed_in": "r²SCAN+rVV10", "starting_structure": "a calculated one from the Alexandria database"}, "ground_state": {"method": "r²SCAN+rVV10", "program": "our DFT code", "energy_above_hull_meV_per_atom": null, "magnetic_order": "antiferromagnetic"}, "notes_on_the_results": {"notes": ["Within 1.5 eV of the Fermi level the density of states, per eV and atom and averaged over about 0.1 eV, is highest (0.80) at +0.95 eV. It stays above half of that from +0.53 to +1.18 eV. Within 1.5 eV of the Fermi level it is lowest (0.14) at −0.20 eV.", "The remaining notes are on the crystal's structure and ground state.", "The spin density's absolute value adds up to 0.38 μB per formula unit, and the moments within atomic spheres, without their signs, to 0.01. Before it's relaxed, this state lies 5.9 meV per atom below the one without spin, and 6.1 on a finer k-mesh. Another pattern of the spins is too close in energy to rank, so the pattern is in doubt, and with it the bands near the Fermi level. DFT often gives a metal weak moments that the real one lacks, so this one's may not be real.", "The energy above the hull has no value, since the competing phases weren't searched for spins that no one atom holds, which could lower them too. The crystal's state without spin lies at least 41 meV per atom above the hull, by our list of measured and predicted phases in the same method, and perhaps much more."]}, "run_times": {"this_property": ["Our DFT code, r²SCAN+rVV10 single point with density of states, 2 runs (4 atoms, 486 k-points, 2,816-point k-mesh for the density of states, spin-polarised): 1.8 to 2.2 min each on 4 vCPUs (Intel Xeon).", "Our DFT code, r²SCAN+rVV10 single point with density of states, 2 runs (4 atoms, 486 k-points, 2,816-point k-mesh for the density of states, spin-polarised): 43 to 50 s each on 16 vCPUs (Intel Xeon).", "Together these used 41 vCPU-minutes.", "Of these, the runs added for the analysis of the shells (methods run: r²SCAN+rVV10) used 20 vCPU-minutes.", "Of these, the runs added for the analysis of the Fermi level (methods run: r²SCAN+rVV10) used 20 vCPU-minutes.", "A calculation may also rest on runs that weren't added for it."]}}